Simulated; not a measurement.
{"series": "recombinative desorption, as the crystal changes (reaction: H* + H* → H₂(g); face: (001)-2×1; cover of the other sites: none; strain: that of growth on Si; at the two atoms of one dimer (Si–H and Si–H))", "what_changes": "the crystal", "about": "These values are gathered from the members' own records, and the series may have further members that aren't given here. A pair of members is compared in the methods that have both. The methods disagree on it if two put it in opposite orders, each by more than any stated margin, and it's otherwise too close to tell if one is within that margin. Signs are counted likewise. A percentage is null where the mean size is within the margin. Agreement between methods doesn't show that they're right.", "quantities": [{"quantity": "the barrier from the lowest earlier minimum on the surface to the saddle, in eV", "methods_and_checks": ["Plane-wave PAW DFT on slabs in the DFT code, with no zero-point terms. A learned potential proposed the structures, r²SCAN+rVV10 converged them, and any other method is a single point on those. This sort of step missed our check against measurements. Against 6 measured barriers to the desorption of H₂ from Si, Ge and diamond, and of HCl and HBr from Ge, with zero-point terms added and the lowest of our mechanisms for each, r²SCAN+rVV10 was off by 0.33 eV on average (15% of their mean size), and too high in 4. On the same structures the error was 0.34 eV (15%) in HSE06-D3(BJ), 0.43 eV (19%) in rev-vdW-DF2, 0.49 eV (21%) in RPBE. Of 8 differences over 0.3 eV between those cases, r²SCAN+rVV10 had the right sign in 8, and was off by 0.63 eV (39%) on average. Most of the references rest on desorption peaks with an assumed prefactor, and are uncertain by about 15%. The largest misses, on diamond, are each for one mechanism. RPBE has no dispersion term, so can put a state that dispersion binds, as it does a large adsorbed molecule, far too high. The methods' agreement is therefore also counted without it."], "members": [{"member": "Si", "r²SCAN+rVV10": 2.47, "HSE06-D3(BJ)": 2.43, "rev-vdW-DF2": 2.32, "RPBE": 2.33}, {"member": "Si₀.₂₅Ge₀.₇₅", "r²SCAN+rVV10": 2.46, "HSE06-D3(BJ)": 2.42, "rev-vdW-DF2": 2.26, "RPBE": 2.27}, {"member": "Si₀.₅Ge₀.₅", "r²SCAN+rVV10": 2.47, "HSE06-D3(BJ)": 2.42, "rev-vdW-DF2": 2.29, "RPBE": 2.3}, {"member": "Si₀.₇₅Ge₀.₂₅", "r²SCAN+rVV10": 2.46, "HSE06-D3(BJ)": 2.41, "rev-vdW-DF2": 2.29, "RPBE": 2.29}], "agreement": {"margin": 0.03, "all methods but RPBE": {"on_each_member's_sign": {"agree": 4, "disagree": 0}, "on_each_pair's_order": {"agree": 0, "disagree": 0, "too_close_to_tell": 6}}, "all methods": {"on_each_member's_sign": {"agree": 4, "disagree": 0}, "on_each_pair's_order": {"agree": 0, "disagree": 0, "too_close_to_tell": 6}}, "HSE06-D3(BJ) against r²SCAN+rVV10": {"on_each_member's_sign": {"agree": 4, "disagree": 0}, "on_each_pair's_order": {"agree": 0, "disagree": 0, "too_close_to_tell": 6}, "mean_difference": -0.045, "mean_absolute_difference_as_percent_of_the_mean_size": 1.8, "mean_absolute_difference_in_changes_between_members_as_percent_of_their_mean_size": null}, "rev-vdW-DF2 against r²SCAN+rVV10": {"on_each_member's_sign": {"agree": 4, "disagree": 0}, "on_each_pair's_order": {"agree": 0, "disagree": 0, "too_close_to_tell": 6}, "mean_difference": -0.175, "mean_absolute_difference_as_percent_of_the_mean_size": 7.1, "mean_absolute_difference_in_changes_between_members_as_percent_of_their_mean_size": null}, "RPBE against r²SCAN+rVV10": {"on_each_member's_sign": {"agree": 4, "disagree": 0}, "on_each_pair's_order": {"agree": 0, "disagree": 0, "too_close_to_tell": 6}, "mean_difference": -0.168, "mean_absolute_difference_as_percent_of_the_mean_size": 6.8, "mean_absolute_difference_in_changes_between_members_as_percent_of_their_mean_size": null}}}, {"quantity": "the largest rise on the whole way from the reactants to the products, any desorption included, in eV", "methods_and_checks": ["Plane-wave PAW DFT on slabs in the DFT code, with no zero-point terms. A learned potential proposed the structures, r²SCAN+rVV10 converged them, and any other method is a single point on those. This sort of step missed our check against measurements. Against 6 measured barriers to the desorption of H₂ from Si, Ge and diamond, and of HCl and HBr from Ge, with zero-point terms added and the lowest of our mechanisms for each, r²SCAN+rVV10 was off by 0.33 eV on average (15% of their mean size), and too high in 4. On the same structures the error was 0.34 eV (15%) in HSE06-D3(BJ), 0.43 eV (19%) in rev-vdW-DF2, 0.49 eV (21%) in RPBE. Of 8 differences over 0.3 eV between those cases, r²SCAN+rVV10 had the right sign in 8, and was off by 0.63 eV (39%) on average. Most of the references rest on desorption peaks with an assumed prefactor, and are uncertain by about 15%. The largest misses, on diamond, are each for one mechanism. RPBE has no dispersion term, so can put a state that dispersion binds, as it does a large adsorbed molecule, far too high. The methods' agreement is therefore also counted without it."], "members": [{"member": "Si", "r²SCAN+rVV10": 2.47, "HSE06-D3(BJ)": 2.43, "rev-vdW-DF2": 2.32, "RPBE": 2.33}, {"member": "Si₀.₂₅Ge₀.₇₅", "r²SCAN+rVV10": 2.46, "HSE06-D3(BJ)": 2.42, "rev-vdW-DF2": 2.26, "RPBE": 2.27}, {"member": "Si₀.₅Ge₀.₅", "r²SCAN+rVV10": 2.47, "HSE06-D3(BJ)": 2.42, "rev-vdW-DF2": 2.29, "RPBE": 2.3}, {"member": "Si₀.₇₅Ge₀.₂₅", "r²SCAN+rVV10": 2.46, "HSE06-D3(BJ)": 2.41, "rev-vdW-DF2": 2.29, "RPBE": 2.29}], "agreement": {"margin": 0.03, "all methods but RPBE": {"on_each_member's_sign": {"agree": 4, "disagree": 0}, "on_each_pair's_order": {"agree": 0, "disagree": 0, "too_close_to_tell": 6}}, "all methods": {"on_each_member's_sign": {"agree": 4, "disagree": 0}, "on_each_pair's_order": {"agree": 0, "disagree": 0, "too_close_to_tell": 6}}, "HSE06-D3(BJ) against r²SCAN+rVV10": {"on_each_member's_sign": {"agree": 4, "disagree": 0}, "on_each_pair's_order": {"agree": 0, "disagree": 0, "too_close_to_tell": 6}, "mean_difference": -0.045, "mean_absolute_difference_as_percent_of_the_mean_size": 1.8, "mean_absolute_difference_in_changes_between_members_as_percent_of_their_mean_size": null}, "rev-vdW-DF2 against r²SCAN+rVV10": {"on_each_member's_sign": {"agree": 4, "disagree": 0}, "on_each_pair's_order": {"agree": 0, "disagree": 0, "too_close_to_tell": 6}, "mean_difference": -0.175, "mean_absolute_difference_as_percent_of_the_mean_size": 7.1, "mean_absolute_difference_in_changes_between_members_as_percent_of_their_mean_size": null}, "RPBE against r²SCAN+rVV10": {"on_each_member's_sign": {"agree": 4, "disagree": 0}, "on_each_pair's_order": {"agree": 0, "disagree": 0, "too_close_to_tell": 6}, "mean_difference": -0.168, "mean_absolute_difference_as_percent_of_the_mean_size": 6.8, "mean_absolute_difference_in_changes_between_members_as_percent_of_their_mean_size": null}}}, {"quantity": "the reaction energy, in eV", "methods_and_checks": ["Plane-wave PAW DFT on slabs in the DFT code, with no zero-point terms. A learned potential proposed the structures, r²SCAN+rVV10 converged them, and any other method is a single point on those. This sort of step missed our check against measurements. Against 6 measured barriers to the desorption of H₂ from Si, Ge and diamond, and of HCl and HBr from Ge, with zero-point terms added and the lowest of our mechanisms for each, r²SCAN+rVV10 was off by 0.33 eV on average (15% of their mean size), and too high in 4. On the same structures the error was 0.34 eV (15%) in HSE06-D3(BJ), 0.43 eV (19%) in rev-vdW-DF2, 0.49 eV (21%) in RPBE. Of 8 differences over 0.3 eV between those cases, r²SCAN+rVV10 had the right sign in 8, and was off by 0.63 eV (39%) on average. Most of the references rest on desorption peaks with an assumed prefactor, and are uncertain by about 15%. The largest misses, on diamond, are each for one mechanism. RPBE has no dispersion term, so can put a state that dispersion binds, as it does a large adsorbed molecule, far too high. The methods' agreement is therefore also counted without it."], "members": [{"member": "Si", "r²SCAN+rVV10": 2.1, "HSE06-D3(BJ)": 2.04, "rev-vdW-DF2": 1.82, "RPBE": 1.68}, {"member": "Si₀.₂₅Ge₀.₇₅", "r²SCAN+rVV10": 2.0, "HSE06-D3(BJ)": 1.95, "rev-vdW-DF2": 1.66, "RPBE": 1.51}, {"member": "Si₀.₅Ge₀.₅", "r²SCAN+rVV10": 2.0, "HSE06-D3(BJ)": 1.94, "rev-vdW-DF2": 1.68, "RPBE": 1.53}, {"member": "Si₀.₇₅Ge₀.₂₅", "r²SCAN+rVV10": 2.02, "HSE06-D3(BJ)": 1.97, "rev-vdW-DF2": 1.74, "RPBE": 1.59}], "agreement": {"margin": 0.03, "all methods but RPBE": {"on_each_member's_sign": {"agree": 4, "disagree": 0}, "on_each_pair's_order": {"agree": 3, "disagree": 0, "too_close_to_tell": 3}}, "all methods": {"on_each_member's_sign": {"agree": 4, "disagree": 0}, "on_each_pair's_order": {"agree": 3, "disagree": 0, "too_close_to_tell": 3}}, "HSE06-D3(BJ) against r²SCAN+rVV10": {"on_each_member's_sign": {"agree": 4, "disagree": 0}, "on_each_pair's_order": {"agree": 3, "disagree": 0, "too_close_to_tell": 3}, "mean_difference": -0.055, "mean_absolute_difference_as_percent_of_the_mean_size": 2.7, "mean_absolute_difference_in_changes_between_members_as_percent_of_their_mean_size": 12.5}, "rev-vdW-DF2 against r²SCAN+rVV10": {"on_each_member's_sign": {"agree": 4, "disagree": 0}, "on_each_pair's_order": {"agree": 3, "disagree": 0, "too_close_to_tell": 3}, "mean_difference": -0.305, "mean_absolute_difference_as_percent_of_the_mean_size": 15.0, "mean_absolute_difference_in_changes_between_members_as_percent_of_their_mean_size": 68.8}, "RPBE against r²SCAN+rVV10": {"on_each_member's_sign": {"agree": 4, "disagree": 0}, "on_each_pair's_order": {"agree": 3, "disagree": 0, "too_close_to_tell": 3}, "mean_difference": -0.453, "mean_absolute_difference_as_percent_of_the_mean_size": 22.3, "mean_absolute_difference_in_changes_between_members_as_percent_of_their_mean_size": 78.1}}}]}